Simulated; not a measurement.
{"what": "Decomposition of Al(iPr-amd)(CH3)2 in the gas", "formula": "AlC10H23N2", "abbreviations": {"iPr-amd": "N,N'-diisopropylacetamidinate, C8H17N2"}, "about": "The first step by which one uncharged molecule falls into two, in the gas, which competes with atomic layer deposition. Routes of several steps, chains of radicals, reactions between molecules and those on surfaces weren't searched, and any of them can be far faster. The molecule is a precursor, a co-reactant or a possible by-product of a cycle that deposits a conductor, and may never have been made. Formulas show which atoms are joined, and no multiple bonds.", "method": {"program": "The DFT code, in Gaussian basis sets, with all electrons and scalar relativity (X2C), but for the values that are marked as in plane waves.", "search": "The learned potential OrbMol-v2 searched each species' shapes, conformers and spins. It also ranked the breaking of every bond outside a ring, and the usual eliminations, in which an atom or group moves through a ring of up to six to another that then leaves. It sought the saddles of up to six with low products. DFT followed the loss of each ligand from a metal, and what the potential found likeliest of the rest. Retro-ene steps, those that break two bonds of a ring, and most within one alkyl group weren't searched.", "structures": "The lowest few forms of each low spin, and the saddles, were relaxed in PBE0-D3(BJ), which also gave the harmonic vibrations. That used x2c-TZVPPall on C and H, and the energies' basis on other atoms.", "energies": "Single points on those structures, each with a search for lower electronic states, in x2c-TZVPPall (quadruple zeta from K on) with added diffuse functions, and with no counterpoise correction. Open shells are unrestricted, and so is a singlet where that lowers it. Each species has the spin that is lowest in ωB97M-V, which is the main method, and a saddle has the molecule's. ωB97M(2) is a double hybrid, which can fail badly for a partly filled d shell.", "CCSD(T)": "On restricted Hartree–Fock orbitals, in x2c-TZVPPall, plus MP2's change on going to x2c-QZVPPall with added diffuse functions. Hf to Hg instead have cc-pwCVTZ-PP and cc-pwCVQZ-PP, with core potentials. The valence is correlated, with any shells just under it. It isn't extrapolated to a complete basis.", "plane_waves": "Four functionals that are used on metals' surfaces are shown for comparison, and enter no rate. They are PAW single points on the same structures and spins, with 10 Å or more between periodic images, and cutoffs centred on 510 or 570 eV. RPBE has no dispersion, and optB88-vdW is close kin to rev-vdW-DF2, so their agreement shows little.", "thermal_terms": "An ideal gas of rigid rotors with unscaled harmonic vibrations, in one conformer. The entropy of modes under about 100 cm⁻¹ is damped by Grimme's formula. All the methods share these terms, and the spin–orbit shift.", "charges_and_bond_orders": "Intrinsic charges come from the DFT code's own form of intrinsic atomic orbitals, and bond orders are Wiberg–Mayer indices in similar orbitals.", "rates": "A channel with a saddle has transition-state theory's rate, with no tunnelling. One without is a rough ceiling, as no path was calculated: the equilibrium constant, times the rate at which its products would rejoin at every collision of hard spheres 5 Å across. That ceiling and kT/h cap every channel. A barrier to rejoining, a change of spin or the need to line up can make the real rate lower by powers of ten. Each is then slowed to 100 Pa of N2 by Lindemann and Hinshelwood's formula, with strong collisions and harmonic states. They're forward rates alone, and an error of 10 kJ/mol changes one 8-fold at 300 °C. The shared entropies' error can be tenfold too, and isn't in the spread."}, "check_against_measurements": "On 36 measured main-group bond enthalpies (nearly all to H, halogens or alkyls, and none of them to Ga or In), ωB97M-V is off by a mean of 10 kJ/mol (3.1%), and passes the marks that were set beforehand. A check on 9 measured activation energies (of β-hydride elimination from alkyls of B, Al and Ga, and of the decay of SiH4, Si2H6 and GeH4) missed its marks, as only 5 gave a saddle in PBE0. With ωB97M-V added for such saddles, 9 of the same cases give one, and ωB97M-V is off by a mean of 10 kJ/mol (6.3%), and most on Si2H6, whose saddle lies under its products. Its changes between like molecules are 83% off, and too few are clear for a verdict. Those had too few cases like this molecule's fastest channel to check it. Against 5 measured rates of silanes' and aluminium alkyls' eliminations at high pressure, the rates were off by a mean factor of 18.1 in ωB97M-V, 19.8 in PBE0-D3(BJ) and 86.0 in r²SCAN-D4. As free-energy barriers, in ωB97M-V, 8 differences between them of over 0.2 eV (0.68 on average) were 29% off, and 100% had the right sign. So ωB97M-V missed our pass mark (tenfold, with differences under 50% off and 85% right in sign). No transition metal's rate was checked, nor the slowing at low pressure.", "searched": {"starts_of_the_molecule": 36, "channels_ranked_by_the_learned_potential": 20, "saddles_sought": 6, "saddles_that_it_found": 5}, "channels": [{"reaction": "Al(iPr-amd)(CH3)2 → Al(CH3CH(CH3)NC(CH3)NCHCH3)(CH3)2 + CH3", "how": "a covalent bond breaks", "products_less_the_molecule": {"enthalpy_at_298_K_kJ_per_mol": {"ωB97M-V": 325.1, "PBE0-D3(BJ)": 307.3, "r²SCAN-D4": 281.6, "ωB97M(2)": 332.6, "CCSD(T)": 326.4}, "agreement": "They agree on its sign, and span 51 kJ/mol, or 16% of ωB97M-V's.", "the_same_in_plane_waves": {"rev-vdW-DF2": 301.0, "r²SCAN+rVV10": 284.0, "optB88-vdW": 295.7, "RPBE": 260.3}, "PBE0-D3(BJ)_entropy_at_298_K_and_1_bar_J_per_mol_K": 189}, "ceiling_on_the_forward_rate_at_300_°C": {"log10_per_s_in_100_Pa_of_N2": {"ωB97M-V": -9.6, "PBE0-D3(BJ)": -8.0, "r²SCAN-D4": -5.6, "ωB97M(2)": -10.3, "CCSD(T)": -9.7}, "in_ωB97M-V": {"at_high_pressure": {"log10_per_s": -9.6, "Arrhenius_energy_kJ_per_mol": 326, "log10_of_the_prefactor_per_s": 20.1}, "log10_of_the_share_of_10_Pa_of_this_reactant_that_this_step_alone_would_split_at_equilibrium": -7.8}}}, {"reaction": "Al(iPr-amd)(CH3)2 → Al(CH3)3 + CH3CH(CH3)NCNCH(CH3)CH3", "how": "C moves from C to Al, in a form in which a ligand has partly or wholly let go of the metal", "products_less_the_molecule": {"enthalpy_at_298_K_kJ_per_mol": {"ωB97M-V": 270.4, "PBE0-D3(BJ)": 273.1, "r²SCAN-D4": 261.7, "ωB97M(2)": 268.8, "CCSD(T)": 272.5}, "agreement": "They agree on its sign, and span 11 kJ/mol, or 4% of ωB97M-V's.", "the_same_in_plane_waves": {"rev-vdW-DF2": 250.6, "r²SCAN+rVV10": 266.3, "optB88-vdW": 252.4, "RPBE": 185.7}, "PBE0-D3(BJ)_entropy_at_298_K_and_1_bar_J_per_mol_K": 215}, "saddle": {"notes": "It's the lowest of 32 tries with the learned potential, refined in PBE0-D3(BJ). Only the potential's own saddle, which lies close by, was followed downhill to both sides. At the saddle these bonds of the molecule are already open: Al–N (3.62 Å). So it may join an isomer of the molecule to a complex of the products. The opening's own barrier wasn't calculated, which makes the rate a ceiling for this route, and another molecule's saddle may be of another kind. In ωB97M-V's enthalpy it lies below the separate products.", "over_the_molecule": {"enthalpy_at_298_K_kJ_per_mol": {"ωB97M-V": 252.6, "PBE0-D3(BJ)": 245.6, "r²SCAN-D4": 228.8, "ωB97M(2)": 252.8, "CCSD(T)": 252.2}, "agreement": "They agree on its sign, and span 24 kJ/mol, or 10% of ωB97M-V's.", "the_same_in_plane_waves": {"rev-vdW-DF2": 223.4, "r²SCAN+rVV10": 230.5, "optB88-vdW": 222.4, "RPBE": 209.4}, "PBE0-D3(BJ)_entropy_at_298_K_and_1_bar_J_per_mol_K": 11}, "in_PBE0-D3(BJ)": {"imaginary_wavenumber_cm⁻¹": 406, "breaking": [{"bond": "C–C", "length_Å": 2.152, "PBE0_order": 0.32}, {"bond": "Al–N", "length_Å": 1.894, "PBE0_order": 0.5}], "forming": [{"bond": "Al–C", "length_Å": 2.104, "PBE0_order": 0.46}], "atoms_Å": "Al 0.000 0.000 0.000; C -1.182 -1.319 -0.850; H -2.215 -0.964 -0.919; H -1.199 -2.269 -0.308; H -0.859 -1.538 -1.873; C 0.105 1.833 -0.701; H 0.793 2.460 -0.127; H -0.872 2.328 -0.688; H 0.446 1.846 -1.741; C -0.409 0.092 2.062; H -1.357 0.494 1.656; H -0.698 -0.782 2.642; H -0.042 0.878 2.719; C 1.572 -0.688 1.739; N 1.700 -0.698 0.459; C 2.968 -1.117 -0.145; H 3.781 -0.679 0.445; C 3.026 -0.573 -1.558; H 3.966 -0.853 -2.035; H 2.944 0.515 -1.565; H 2.209 -0.982 -2.157; C 3.095 -2.629 -0.107; H 2.292 -3.090 -0.686; H 4.051 -2.943 -0.532; H 3.038 -2.997 0.918; N 2.056 -0.982 2.811; C 1.919 -0.577 4.183; H 0.850 -0.501 4.408; C 2.564 0.783 4.404; H 3.630 0.736 4.175; H 2.447 1.094 5.444; H 2.110 1.541 3.764; C 2.527 -1.639 5.081; H 2.050 -2.606 4.914; H 2.402 -1.366 6.129; H 3.594 -1.744 4.875"}}, "ceiling_on_the_forward_rate_at_300_°C": {"log10_per_s_in_100_Pa_of_N2": {"ωB97M-V": -9.3, "PBE0-D3(BJ)": -8.7, "r²SCAN-D4": -7.2, "ωB97M(2)": -9.4, "CCSD(T)": -9.3}, "in_ωB97M-V": {"at_high_pressure": {"log10_per_s": -9.3, "Arrhenius_energy_kJ_per_mol": 258, "log10_of_the_prefactor_per_s": 14.2}, "log10_of_the_share_of_10_Pa_of_this_reactant_that_this_step_alone_would_split_at_equilibrium": -4.7}}}, {"reaction": "Al(iPr-amd)(CH3)2 → Al(CH3CH(CH3)NC(CH2)NCH(CH3)CH3)(CH3) + CH4", "how": "H moves from C to C through a ring of 6 atoms, and the bond between that C and Al breaks", "products_less_the_molecule": {"enthalpy_at_298_K_kJ_per_mol": {"ωB97M-V": 139.7, "PBE0-D3(BJ)": 143.8, "r²SCAN-D4": 141.5, "ωB97M(2)": 138.8, "CCSD(T)": 137.2}, "agreement": "They agree on its sign, and span 7 kJ/mol, or 5% of ωB97M-V's.", "the_same_in_plane_waves": {"rev-vdW-DF2": 129.1, "r²SCAN+rVV10": 142.2, "optB88-vdW": 133.4, "RPBE": 114.0}, "PBE0-D3(BJ)_entropy_at_298_K_and_1_bar_J_per_mol_K": 134}, "saddle": {"notes": "It's the lowest of 32 tries with the learned potential, refined in PBE0-D3(BJ). Only the potential's own saddle, which lies close by, was followed downhill to both sides.", "over_the_molecule": {"enthalpy_at_298_K_kJ_per_mol": {"ωB97M-V": 254.1, "PBE0-D3(BJ)": 241.6, "r²SCAN-D4": 236.5, "ωB97M(2)": 257.5, "CCSD(T)": 257.0}, "agreement": "They agree on its sign, and span 21 kJ/mol, or 8% of ωB97M-V's.", "the_same_in_plane_waves": {"rev-vdW-DF2": 227.2, "r²SCAN+rVV10": 234.7, "optB88-vdW": 236.6, "RPBE": 247.0}, "PBE0-D3(BJ)_entropy_at_298_K_and_1_bar_J_per_mol_K": -33}, "in_PBE0-D3(BJ)": {"imaginary_wavenumber_cm⁻¹": 1312, "breaking": [{"bond": "C–H", "length_Å": 1.543, "PBE0_order": 0.36}, {"bond": "Al–C", "length_Å": 2.243, "PBE0_order": 0.4}], "forming": [{"bond": "C–H", "length_Å": 1.391, "PBE0_order": 0.47}], "atoms_Å": "Al 0.000 0.000 0.000; C -0.764 1.561 -0.866; H -0.477 2.488 -0.362; H -1.855 1.507 -0.858; H -0.446 1.645 -1.909; C 2.242 0.066 0.001; H 2.874 0.462 0.798; H 1.865 0.983 -0.494; H 2.884 -0.379 -0.762; C 1.540 -2.438 1.357; H 1.902 -3.282 0.785; H 1.940 -1.127 0.649; H 1.874 -2.408 2.386; C 0.302 -1.874 1.028; N -0.173 -1.840 -0.257; C 0.318 -2.753 -1.265; H 1.416 -2.820 -1.222; C -0.056 -2.207 -2.631; H 0.285 -2.873 -3.424; H 0.396 -1.226 -2.800; H -1.140 -2.099 -2.711; C -0.255 -4.148 -1.059; H -1.343 -4.118 -1.141; H 0.132 -4.842 -1.808; H -0.003 -4.534 -0.071; N -0.208 -0.783 1.681; C 0.240 -0.423 3.007; H 1.338 -0.480 3.072; C -0.349 -1.359 4.052; H -1.438 -1.290 4.040; H 0.006 -1.101 5.052; H -0.076 -2.396 3.849; C -0.162 1.016 3.277; H 0.301 1.696 2.557; H 0.146 1.327 4.276; H -1.246 1.126 3.199"}}, "forward_rate_at_300_°C": {"log10_per_s_in_100_Pa_of_N2": {"ωB97M-V": -11.6, "PBE0-D3(BJ)": -10.5, "r²SCAN-D4": -10.0, "ωB97M(2)": -11.9, "CCSD(T)": -11.9}, "in_ωB97M-V": {"at_high_pressure": {"log10_per_s": -11.6, "Arrhenius_energy_kJ_per_mol": 261, "log10_of_the_prefactor_per_s": 12.2}, "log10_of_the_share_of_10_Pa_of_this_reactant_that_this_step_alone_would_split_at_equilibrium": -0.8}}}, {"reaction": "Al(iPr-amd)(CH3)2 → Al(CH3CH(CH2)NC(CH3)NCH(CH3)CH3)(CH3) + CH4", "how": "H moves from C to C through a ring of 6 atoms, and the bond between that C and Al breaks", "products_less_the_molecule": {"enthalpy_at_298_K_kJ_per_mol": {"ωB97M-V": 134.2, "PBE0-D3(BJ)": 135.7, "r²SCAN-D4": 133.4, "ωB97M(2)": 132.2, "CCSD(T)": 133.0}, "agreement": "They agree on its sign, and span 3 kJ/mol, or 3% of ωB97M-V's.", "the_same_in_plane_waves": {"rev-vdW-DF2": 122.8, "r²SCAN+rVV10": 133.2, "optB88-vdW": 127.7, "RPBE": 103.2}, "PBE0-D3(BJ)_entropy_at_298_K_and_1_bar_J_per_mol_K": 126}, "saddle": {"notes": "It's the lowest of 24 tries with the learned potential, refined in PBE0-D3(BJ). Only the potential's own saddle, which lies close by, was followed downhill to both sides.", "over_the_molecule": {"enthalpy_at_298_K_kJ_per_mol": {"ωB97M-V": 284.5, "PBE0-D3(BJ)": 268.2, "r²SCAN-D4": 263.1, "ωB97M(2)": 288.1, "CCSD(T)": 286.0}, "agreement": "They agree on its sign, and span 25 kJ/mol, or 9% of ωB97M-V's.", "the_same_in_plane_waves": {"rev-vdW-DF2": 255.5, "r²SCAN+rVV10": 261.7, "optB88-vdW": 262.9, "RPBE": 260.1}, "PBE0-D3(BJ)_entropy_at_298_K_and_1_bar_J_per_mol_K": -13}, "in_PBE0-D3(BJ)": {"imaginary_wavenumber_cm⁻¹": 1359, "breaking": [{"bond": "C–H", "length_Å": 1.603, "PBE0_order": 0.29}, {"bond": "Al–C", "length_Å": 2.222, "PBE0_order": 0.28}], "forming": [{"bond": "C–H", "length_Å": 1.361, "PBE0_order": 0.44}], "atoms_Å": "Al 0.000 0.000 0.000; C -1.372 1.253 -0.579; H -1.458 2.104 0.103; H -2.355 0.775 -0.623; H -1.158 1.650 -1.575; C 1.960 1.027 -0.204; H 2.726 0.601 0.444; H 1.460 1.838 0.338; H 2.431 1.488 -1.074; C 1.035 -2.648 2.527; H 1.430 -3.458 1.915; H 1.828 -2.244 3.155; H 0.269 -3.073 3.181; C 0.421 -1.608 1.654; N -0.013 -1.846 0.413; C 0.779 -2.461 -0.665; H 1.788 -2.701 -0.301; C 0.859 -1.299 -1.664; H -0.025 -1.308 -2.314; H 1.733 -1.348 -2.320; H 1.445 0.005 -0.939; C 0.136 -3.728 -1.191; H -0.881 -3.514 -1.526; H 0.699 -4.124 -2.039; H 0.081 -4.502 -0.420; N 0.247 -0.337 1.971; C 0.289 0.182 3.318; H 0.991 -0.412 3.917; C -1.086 0.089 3.967; H -1.810 0.675 3.397; H -1.063 0.469 4.991; H -1.438 -0.944 3.993; C 0.785 1.617 3.293; H 1.786 1.681 2.864; H 0.813 2.034 4.301; H 0.115 2.236 2.690"}}, "forward_rate_at_300_°C": {"log10_per_s_in_100_Pa_of_N2": {"ωB97M-V": -13.4, "PBE0-D3(BJ)": -11.9, "r²SCAN-D4": -11.4, "ωB97M(2)": -13.7, "CCSD(T)": -13.5}, "in_ωB97M-V": {"at_high_pressure": {"log10_per_s": -13.4, "Arrhenius_energy_kJ_per_mol": 291, "log10_of_the_prefactor_per_s": 13.2}, "log10_of_the_share_of_10_Pa_of_this_reactant_that_this_step_alone_would_split_at_equilibrium": -0.8}}}, {"reaction": "Al(iPr-amd)(CH3)2 → Al(iPr-amd)(CH3) + CH3", "how": "a ligand leaves the metal", "products_less_the_molecule": {"enthalpy_at_298_K_kJ_per_mol": {"ωB97M-V": 373.8, "PBE0-D3(BJ)": 345.5, "r²SCAN-D4": 330.9, "ωB97M(2)": 364.2, "CCSD(T)": 356.0}, "agreement": "They agree on its sign, and span 43 kJ/mol, or 11% of ωB97M-V's.", "the_same_in_plane_waves": {"rev-vdW-DF2": 339.3, "r²SCAN+rVV10": 330.3, "optB88-vdW": 339.1, "RPBE": 312.7}, "PBE0-D3(BJ)_entropy_at_298_K_and_1_bar_J_per_mol_K": 158}, "ceiling_on_the_forward_rate_at_300_°C": {"log10_per_s_in_100_Pa_of_N2": {"ωB97M-V": -15.7, "PBE0-D3(BJ)": -13.1, "r²SCAN-D4": -11.8, "ωB97M(2)": -14.8, "CCSD(T)": -14.1}, "in_ωB97M-V": {"at_high_pressure": {"log10_per_s": -15.7, "Arrhenius_energy_kJ_per_mol": 373, "log10_of_the_prefactor_per_s": 18.3}, "log10_of_the_share_of_10_Pa_of_this_reactant_that_this_step_alone_would_split_at_equilibrium": -10.8}}}, {"reaction": "Al(iPr-amd)(CH3)2 → Al(CH3)2 + iPr-amd", "how": "a ligand leaves the metal", "products_less_the_molecule": {"enthalpy_at_298_K_kJ_per_mol": {"ωB97M-V": 516.9, "PBE0-D3(BJ)": 491.5, "r²SCAN-D4": 483.8, "ωB97M(2)": 514.2, "CCSD(T)": 511.0}, "agreement": "They agree on its sign, and span 33 kJ/mol, or 6% of ωB97M-V's.", "the_same_in_plane_waves": {"rev-vdW-DF2": 475.7, "r²SCAN+rVV10": 485.8, "optB88-vdW": 479.1, "RPBE": 420.8}, "PBE0-D3(BJ)_entropy_at_298_K_and_1_bar_J_per_mol_K": 205}, "ceiling_on_the_forward_rate_at_300_°C": {"log10_per_s_in_100_Pa_of_N2": {"ωB97M-V": -26.5, "PBE0-D3(BJ)": -24.1, "r²SCAN-D4": -23.4, "ωB97M(2)": -26.2, "CCSD(T)": -25.9}, "in_ωB97M-V": {"at_high_pressure": {"log10_per_s": -26.5, "Arrhenius_energy_kJ_per_mol": 517, "log10_of_the_prefactor_per_s": 20.6}, "log10_of_the_share_of_10_Pa_of_this_reactant_that_this_step_alone_would_split_at_equilibrium": -16.1}}}, {"reaction": "Al(iPr-amd)(CH3)2 → Al(iPr-amd) + C2H6", "how": "an elimination", "products_less_the_molecule": {"enthalpy_at_298_K_kJ_per_mol": {"ωB97M-V": 189.4, "PBE0-D3(BJ)": 192.0, "r²SCAN-D4": 207.4, "ωB97M(2)": 185.1, "CCSD(T)": 185.8}, "agreement": "They agree on its sign, and span 22 kJ/mol, or 12% of ωB97M-V's.", "the_same_in_plane_waves": {"rev-vdW-DF2": 173.6, "r²SCAN+rVV10": 207.3, "optB88-vdW": 180.7, "RPBE": 155.2}, "PBE0-D3(BJ)_entropy_at_298_K_and_1_bar_J_per_mol_K": 149}, "saddle": "In 24 tries the learned potential found no saddle that joins these, which doesn't show that there is none. It has no rate."}], "these_channels_together": {"conditions": "10 Pa of the vapour in 100 Pa of N2. In ωB97M-V at 300 °C the fastest is Al(iPr-amd)(CH3)2 → Al(CH3)3 + CH3CH(CH3)NCNCH(CH3)CH3, which has only a ceiling. It's for single molecules, with no oligomer counted.", "fastest_of_them_at_300_°C": {"ωB97M-V": "Al(iPr-amd)(CH3)2 → Al(CH3)3 + CH3CH(CH3)NCNCH(CH3)CH3", "PBE0-D3(BJ)": "Al(iPr-amd)(CH3)2 → Al(CH3CH(CH3)NC(CH3)NCHCH3)(CH3)2 + CH3", "r²SCAN-D4": "Al(iPr-amd)(CH3)2 → Al(CH3CH(CH3)NC(CH3)NCHCH3)(CH3)2 + CH3", "ωB97M(2)": "Al(iPr-amd)(CH3)2 → Al(CH3)3 + CH3CH(CH3)NCNCH(CH3)CH3", "CCSD(T)": "Al(iPr-amd)(CH3)2 → Al(CH3)3 + CH3CH(CH3)NCNCH(CH3)CH3"}, "log10_of_the_ceiling_on_the_forward_rate_per_s": {"100 °C": {"ωB97M-V": -21.9, "PBE0-D3(BJ)": -20.9, "r²SCAN-D4": -18.5, "ωB97M(2)": -21.9, "CCSD(T)": -21.8}, "200 °C": {"ωB97M-V": -14.3, "PBE0-D3(BJ)": -13.4, "r²SCAN-D4": -11.0, "ωB97M(2)": -14.3, "CCSD(T)": -14.2}, "300 °C": {"ωB97M-V": -9.1, "PBE0-D3(BJ)": -7.9, "r²SCAN-D4": -5.6, "ωB97M(2)": -9.3, "CCSD(T)": -9.2}, "400 °C": {"ωB97M-V": -5.1, "PBE0-D3(BJ)": -3.8, "r²SCAN-D4": -1.8, "ωB97M(2)": -5.5, "CCSD(T)": -5.2}}, "spread_across_methods_in_powers_of_ten": {"100 °C": 3.4, "200 °C": 3.3, "300 °C": 3.7, "400 °C": 3.7}, "°C_at_which_the_ceiling_on_the_forward_rate_reaches_0.01_per_s": {"ωB97M-V": 495, "PBE0-D3(BJ)": 455, "r²SCAN-D4": 395, "ωB97M(2)": 515, "CCSD(T)": 500}, "°C_at_which_Al(iPr-amd)(CH3)2 → Al(CH3)3 + CH3CH(CH3)NCNCH(CH3)CH3_alone_would_split_1%_of_10_Pa_of_its_reactant_at_equilibrium": {"ωB97M-V": 460, "PBE0-D3(BJ)": 465, "r²SCAN-D4": 435, "ωB97M(2)": 455, "CCSD(T)": 465}}, "species": [{"species": "Al(iPr-amd)(CH3)2", "spin_in_ωB97M-V": "singlet", "in_PBE0-D3(BJ)": {"ligands": [{"ligand": "CH3", "count": 2, "distances_Å": {"Al–C": [1.964]}, "summed_bond_order": 0.8, "intrinsic_charge_e": -0.42}, {"ligand": "iPr-amd", "count": 1, "distances_Å": {"Al–N": [1.94, 1.942]}, "summed_bond_order": 1.0, "intrinsic_charge_e": -0.29}], "centre's_charge_e": {"intrinsic": 1.12, "Bader": 2.39}, "dipole_moment_D": 3.86, "highest_filled_level_eV": -6.17, "orbital_gap_eV": 5.78, "zero_point_energy_kJ_per_mol": 829.9, "entropy_at_298_K_J_per_mol_K": 573, "atoms_Å": "Al 0.000 0.000 0.000; C -1.821 0.538 -0.501; H -2.067 1.539 -0.134; H -2.574 -0.148 -0.101; H -1.952 0.565 -1.588; C 1.541 1.074 -0.574; H 2.488 0.644 -0.235; H 1.490 2.096 -0.183; H 1.593 1.161 -1.664; C 0.523 -3.169 2.122; H 0.765 -4.035 1.512; H 1.321 -3.013 2.848; H -0.390 -3.384 2.681; C 0.328 -1.945 1.288; N 0.291 -1.919 -0.036; C 0.300 -3.070 -0.904; H 1.019 -3.811 -0.529; C 0.764 -2.632 -2.282; H 0.809 -3.480 -2.967; H 1.752 -2.172 -2.230; H 0.069 -1.898 -2.697; C -1.074 -3.726 -0.972; H -1.810 -3.010 -1.344; H -1.064 -4.590 -1.640; H -1.401 -4.061 0.014; N 0.160 -0.730 1.790; C 0.270 -0.390 3.185; H -0.027 -1.252 3.796; C -0.685 0.752 3.491; H -0.421 1.632 2.899; H -0.638 1.029 4.546; H -1.711 0.477 3.246; C 1.703 -0.016 3.547; H 2.390 -0.837 3.339; H 1.787 0.242 4.605; H 2.024 0.844 2.955"}}, {"species": "Al(iPr-amd)(CH3)", "spin_in_ωB97M-V": "doublet", "in_PBE0-D3(BJ)": {"ligands": [{"ligand": "CH3", "count": 1, "distances_Å": {"Al–C": [1.971]}, "summed_bond_order": 0.84, "intrinsic_charge_e": -0.4}, {"ligand": "iPr-amd", "count": 1, "distances_Å": {"Al–N": [1.938, 1.938]}, "summed_bond_order": 1.08, "intrinsic_charge_e": -0.29}], "centre's_charge_e": {"intrinsic": 0.69, "Bader": 1.65}, "atoms_Å": "Al 0.000 0.000 0.000; C 1.443 1.135 -0.716; H 2.420 0.724 -0.440; H 1.383 2.155 -0.326; H 1.401 1.204 -1.806; C 0.543 -3.197 2.069; H 1.054 -3.976 1.505; H 1.090 -3.008 2.991; H -0.446 -3.574 2.339; C 0.407 -1.951 1.262; N 0.331 -1.909 -0.063; C 0.332 -3.048 -0.946; H 1.054 -3.790 -0.581; C 0.788 -2.592 -2.321; H 0.818 -3.430 -3.019; H 1.779 -2.141 -2.272; H 0.094 -1.846 -2.718; C -1.040 -3.708 -1.015; H -1.780 -2.991 -1.376; H -1.027 -4.565 -1.692; H -1.363 -4.057 -0.032; N 0.315 -0.727 1.769; C 0.289 -0.395 3.171; H 0.996 -1.039 3.710; C -1.097 -0.596 3.772; H -1.821 0.037 3.254; H -1.104 -0.336 4.832; H -1.426 -1.632 3.674; C 0.751 1.043 3.335; H 1.753 1.178 2.926; H 0.761 1.332 4.387; H 0.074 1.717 2.805"}}, {"species": "CH3", "spin_in_ωB97M-V": "doublet", "in_PBE0-D3(BJ)": {"bond_lengths_Å": {"C–H": [1.08]}, "atoms_Å": "C 0.000 0.000 0.000; H 0.208 0.568 0.894; H -0.318 -1.029 0.076; H 0.110 0.460 -0.970"}}, {"species": "Al(CH3)2", "spin_in_ωB97M-V": "doublet", "in_PBE0-D3(BJ)": {"ligands": [{"ligand": "CH3", "count": 2, "distances_Å": {"Al–C": [1.969]}, "summed_bond_order": 0.87, "intrinsic_charge_e": -0.38}], "centre's_charge_e": {"intrinsic": 0.76, "Bader": 1.49}, "atoms_Å": "Al 0.000 0.000 0.000; C 1.022 0.867 -1.443; H 1.653 1.657 -1.020; H 1.660 0.190 -2.011; H 0.329 1.350 -2.141; C -1.183 1.140 1.086; H -1.712 0.611 1.879; H -0.596 1.945 1.544; H -1.927 1.615 0.437"}}, {"species": "iPr-amd", "spin_in_ωB97M-V": "doublet", "in_PBE0-D3(BJ)": {"bond_lengths_Å": {"C–H": [1.09, 1.1], "C–C": [1.51, 1.52, 1.53], "C–N": [1.32, 1.33, 1.44]}, "atoms_Å": "C 0.000 0.000 0.000; H 1.055 0.086 0.268; H -0.540 -0.434 0.837; H -0.375 1.010 -0.178; C -0.184 -0.879 -1.209; N 0.316 -0.614 -2.399; C 1.020 0.620 -2.627; H 1.411 1.052 -1.697; C 0.039 1.618 -3.239; H 0.549 2.557 -3.464; H -0.374 1.214 -4.165; H -0.789 1.828 -2.560; C 2.184 0.353 -3.568; H 2.729 1.276 -3.774; H 1.819 -0.057 -4.511; H 2.878 -0.367 -3.132; N -0.921 -1.972 -1.010; C -1.148 -2.871 -2.114; H -0.371 -2.765 -2.876; C -1.168 -4.294 -1.579; H -1.952 -4.409 -0.828; H -1.352 -5.001 -2.390; H -0.214 -4.548 -1.114; C -2.487 -2.502 -2.749; H -3.285 -2.529 -2.004; H -2.443 -1.500 -3.177; H -2.729 -3.211 -3.543"}}, {"species": "Al(CH3CH(CH3)NC(CH3)NCHCH3)(CH3)2", "spin_in_ωB97M-V": "doublet", "in_PBE0-D3(BJ)": {"ligands": [{"ligand": "CH3", "count": 2, "distances_Å": {"Al–C": [1.96]}, "summed_bond_order": 0.8, "intrinsic_charge_e": -0.41}, {"ligand": "CH3CH(CH3)NC(CH3)NCHCH3", "count": 1, "distances_Å": {"Al–N": [1.931, 1.969]}, "summed_bond_order": 0.98, "intrinsic_charge_e": -0.31}], "centre's_charge_e": {"intrinsic": 1.14, "Bader": 2.38}, "atoms_Å": "Al 0.000 0.000 0.000; C -1.839 0.389 0.554; H -1.876 1.174 1.317; H -2.338 -0.491 0.970; H -2.446 0.742 -0.285; C 1.115 1.379 -0.839; H 0.645 1.801 -1.733; H 2.092 0.989 -1.137; H 1.293 2.218 -0.158; C -0.870 -1.894 -2.994; H -0.864 -2.525 -3.883; H -0.476 -0.912 -3.276; H -1.919 -1.743 -2.704; C -0.072 -2.505 -1.905; H 0.236 -3.543 -1.955; N 0.212 -1.781 -0.811; C 0.883 -2.193 0.274; C 1.427 -3.567 0.410; H 2.161 -3.761 -0.377; H 1.903 -3.722 1.375; H 0.626 -4.302 0.290; N 0.963 -1.203 1.164; C 1.696 -1.260 2.402; H 1.547 -2.242 2.872; C 1.145 -0.204 3.343; H 1.665 -0.228 4.302; H 1.279 0.792 2.912; H 0.080 -0.358 3.519; C 3.190 -1.060 2.167; H 3.590 -1.823 1.498; H 3.743 -1.106 3.108; H 3.367 -0.085 1.708"}}, {"species": "Al(CH3)3", "spin_in_ωB97M-V": "singlet", "in_PBE0-D3(BJ)": {"ligands": [{"ligand": "CH3", "count": 3, "distances_Å": {"Al–C": [1.957]}, "summed_bond_order": 0.82, "intrinsic_charge_e": -0.4}], "centre's_charge_e": {"intrinsic": 1.19, "Bader": 2.3}, "atoms_Å": "Al 0.000 0.000 0.000; C 1.242 1.505 0.149; H 1.507 1.939 -0.819; H 0.849 2.304 0.784; H 2.178 1.176 0.615; C -0.112 -1.015 -1.670; H -1.014 -1.627 -1.741; H 0.743 -1.697 -1.751; H -0.069 -0.367 -2.551; C -1.093 -0.490 1.548; H -0.518 -0.456 2.479; H -1.915 0.225 1.673; H -1.541 -1.482 1.463"}}, {"species": "CH3CH(CH3)NCNCH(CH3)CH3", "spin_in_ωB97M-V": "singlet", "in_PBE0-D3(BJ)": {"bond_lengths_Å": {"C–H": [1.09], "C–C": [1.52], "C–N": [1.22, 1.46]}, "atoms_Å": "C 0.000 0.000 0.000; H 0.847 -0.368 0.582; H -0.775 -0.768 0.000; H -0.397 0.886 0.503; C 0.435 0.342 -1.413; H 0.842 -0.559 -1.884; C 1.512 1.412 -1.435; H 1.145 2.328 -0.966; H 1.800 1.646 -2.459; H 2.395 1.076 -0.889; N -0.668 0.769 -2.263; C -1.833 0.888 -1.935; N -3.032 0.934 -1.743; C -3.790 2.076 -1.250; H -4.517 2.312 -2.033; C -2.928 3.299 -0.999; H -3.544 4.143 -0.684; H -2.382 3.589 -1.898; H -2.200 3.099 -0.207; C -4.555 1.654 -0.008; H -5.213 2.458 0.327; H -5.159 0.769 -0.211; H -3.862 1.415 0.802"}}, {"species": "Al(CH3CH(CH3)NC(CH2)NCH(CH3)CH3)(CH3)", "spin_in_ωB97M-V": "singlet", "in_PBE0-D3(BJ)": {"ligands": [{"ligand": "CH3CH(CH3)NC(CH2)NCH(CH3)CH3", "count": 1, "distances_Å": {"Al–N": [1.792, 1.792]}, "summed_bond_order": 1.56, "intrinsic_charge_e": -0.84}, {"ligand": "CH3", "count": 1, "distances_Å": {"Al–C": [1.933]}, "summed_bond_order": 0.87, "intrinsic_charge_e": -0.34}], "centre's_charge_e": {"intrinsic": 1.18, "Bader": 2.35}, "atoms_Å": "Al 0.000 0.000 0.000; C 2.783 -2.245 0.478; H 2.825 -3.195 -0.034; H 3.598 -1.988 1.137; C 1.748 -1.409 0.298; N 0.633 -1.588 -0.539; C 0.413 -2.792 -1.289; H 1.366 -3.093 -1.746; C -0.077 -3.935 -0.407; H 0.599 -4.089 0.435; H -0.145 -4.867 -0.972; H -1.068 -3.702 -0.010; C -0.573 -2.509 -2.408; H -1.531 -2.178 -1.995; H -0.197 -1.729 -3.072; H -0.761 -3.406 -3.001; N 1.537 -0.159 0.907; C 2.499 0.447 1.783; H 2.873 -0.324 2.471; C 3.687 1.022 1.020; H 4.455 1.390 1.705; H 3.360 1.856 0.393; H 4.134 0.266 0.374; C 1.816 1.520 2.611; H 2.521 1.998 3.292; H 0.999 1.099 3.199; H 1.406 2.298 1.959; C -1.500 1.194 -0.248; H -1.828 1.202 -1.290; H -1.246 2.219 0.034; H -2.352 0.885 0.362"}}, {"species": "CH4", "spin_in_ωB97M-V": "singlet", "in_PBE0-D3(BJ)": {"bond_lengths_Å": {"C–H": [1.09]}, "atoms_Å": "C 0.000 0.000 0.000; H 0.445 -0.873 -0.475; H -1.022 0.125 -0.354; H -0.004 -0.137 1.080; H 0.582 0.885 -0.251"}}, {"species": "Al(CH3CH(CH2)NC(CH3)NCH(CH3)CH3)(CH3)", "spin_in_ωB97M-V": "singlet", "in_PBE0-D3(BJ)": {"ligands": [{"ligand": "CH3CH(CH2)NC(CH3)NCH(CH3)CH3", "count": 1, "distances_Å": {"Al–C": [2.016], "Al–N": [1.932, 1.948]}, "summed_bond_order": 1.75, "intrinsic_charge_e": -0.71}, {"ligand": "CH3", "count": 1, "distances_Å": {"Al–C": [1.953]}, "summed_bond_order": 0.82, "intrinsic_charge_e": -0.4}], "centre's_charge_e": {"intrinsic": 1.11, "Bader": 2.35}, "atoms_Å": "Al 0.000 0.000 0.000; C -1.100 0.908 1.425; H -2.058 0.427 1.638; H -1.271 1.984 1.364; C -0.012 0.532 2.458; H -0.430 0.053 3.352; C 0.843 1.706 2.875; H 1.668 1.383 3.511; H 0.247 2.445 3.412; H 1.270 2.193 1.993; N 0.830 -0.440 1.688; C 0.310 -1.672 1.556; C 0.102 -2.603 2.705; H 0.268 -2.074 3.641; H 0.825 -3.420 2.648; H -0.896 -3.043 2.701; N -0.061 -1.922 0.313; C -0.466 -3.214 -0.193; H -0.902 -3.805 0.622; C -1.525 -3.013 -1.261; H -1.121 -2.421 -2.086; H -1.858 -3.971 -1.664; H -2.393 -2.489 -0.857; C 0.739 -3.968 -0.740; H 1.193 -3.407 -1.559; H 1.498 -4.108 0.033; H 0.446 -4.951 -1.115; C 0.596 0.613 -1.756; H 0.870 1.672 -1.747; H -0.196 0.498 -2.502; H 1.462 0.048 -2.112"}}, {"species": "Al(iPr-amd)", "spin_in_ωB97M-V": "singlet", "in_PBE0-D3(BJ)": {"ligands": [{"ligand": "iPr-amd", "count": 1, "distances_Å": {"Al–N": [2.009, 2.015]}, "summed_bond_order": 1.05, "intrinsic_charge_e": -0.31}], "centre's_charge_e": {"intrinsic": 0.31, "Bader": 0.88}, "atoms_Å": "Al 0.000 0.000 0.000; C 2.053 2.889 -1.656; H 1.811 3.890 -1.293; H 1.960 2.881 -2.738; H 3.091 2.689 -1.388; C 1.145 1.889 -1.012; N 0.291 1.104 -1.653; C 0.034 1.134 -3.072; H 0.972 1.292 -3.622; C -0.525 -0.213 -3.498; H -1.459 -0.420 -2.970; H 0.174 -1.018 -3.269; H -0.729 -0.224 -4.570; C -0.927 2.260 -3.433; H -0.525 3.232 -3.140; H -1.120 2.281 -4.508; H -1.877 2.120 -2.914; N 1.115 1.654 0.291; C 2.021 2.239 1.248; H 2.336 3.229 0.893; C 1.293 2.424 2.569; H 1.950 2.865 3.321; H 0.422 3.070 2.445; H 0.945 1.458 2.945; C 3.268 1.380 1.431; H 2.987 0.390 1.798; H 3.954 1.830 2.151; H 3.800 1.247 0.487"}}, {"species": "C2H6", "spin_in_ωB97M-V": "singlet", "in_PBE0-D3(BJ)": {"bond_lengths_Å": {"C–H": [1.09], "C–C": [1.52]}, "atoms_Å": "C 0.000 0.000 0.000; H -0.835 0.075 -0.699; H 0.750 -0.650 -0.455; H 0.440 0.995 0.092; C -0.451 -0.534 1.348; H -0.893 -1.528 1.256; H -1.201 0.117 1.803; H 0.384 -0.609 2.047"}}], "relaxed_again_in_plane_waves": {"method": "From the same search, relaxed in rev-vdW-DF2 with the spin held, and with vibrations by finite differences. Its entropy is harmonic, at 1 bar, with softer modes raised to 50 cm⁻¹.", "species": [{"species": "Al(iPr-amd)(CH3)2", "in_rev-vdW-DF2": {"spin": "singlet", "entropy_at_298_K_J_per_mol_K": 599, "wavenumbers_cm⁻¹_(imaginary_as_negative)": "36 42 52 54 80 96 98 102 111 119 144 153 205 216 228 229 262 263 275 287 376 379 390 442 449 460 551 558 580 588 592 621 657 682 709 818 825 865 900 900 920 925 928 1007 1012 1058 1107 1113 1142 1152 1160 1182 1183 1246 1300 1302 1316 1324 1345 1347 1350 1367 1368 1401 1405 1410 1411 1414 1428 1432 1433 1436 1438 1446 1447 1455 1457 1476 1506 2876 2889 2918 2919 2936 2936 2941 2941 2959 2983 2984 2991 2992 3004 3004 3008 3009 3011 3011 3015 3024 3024 3056"}}]}, "run_times": ["search over shapes, conformers and spins, with the learned potential OrbMol-v2, 7 runs (27 to 36 atoms): 121 to 259 s each on 16 vCPUs (AMD EPYC, Intel Xeon).", "rev-vdW-DF2 relaxations and vibrations in plane waves, in the DFT code (36 atoms): 2,080 s on 16 vCPUs (AMD EPYC).", "single points in four functionals in plane waves, in the DFT code, 11 runs (23 to 36 atoms): 75 to 311 s each on 16 vCPUs (AMD EPYC).", "PBE0-D3(BJ) relaxations and vibrations, in the DFT code, 6 runs (28 to 36 atoms): 177 to 498 s each on 16 vCPUs (AMD EPYC).", "single points in four functionals, with PBE0's charges and bond orders, in the DFT code, 9 runs (28 to 36 atoms): 124 to 200 s each on 16 vCPUs (AMD EPYC).", "survey of the ways to fall apart, with the learned potential OrbMol-v2 (36 atoms): 147 s on 16 vCPUs (AMD EPYC).", "CCSD(T) in a triple-zeta basis, and MP2 in a quadruple-zeta one, in the DFT code, 5 runs (27 to 36 atoms): 32 to 71 s each on one H200.", "CCSD(T) in a triple-zeta basis, and MP2 in a quadruple-zeta one, in the DFT code, 5 runs (31 to 36 atoms): 55 to 286 s each on one H100.", "search over shapes, conformers and spins, with the learned potential OrbMol-v2, 6 runs (4 to 23 atoms): 13 to 52 s each on 4 vCPUs (AMD EPYC, Intel Xeon).", "PBE0-D3(BJ) relaxations and vibrations, in the DFT code, 5 runs (4 to 13 atoms): 8 to 77 s each on 4 vCPUs (AMD EPYC).", "single points in four functionals, with PBE0's charges and bond orders, in the DFT code, 5 runs (4 to 13 atoms): 8 to 68 s each on 4 vCPUs (AMD EPYC).", "CCSD(T) in a triple-zeta basis, and MP2 in a quadruple-zeta one, in the DFT code, 3 runs (4 to 8 atoms): 4 to 8 s each on 4 vCPUs (AMD EPYC).", "single points in four functionals in plane waves, in the DFT code, 6 runs (4 to 27 atoms): 52 to 232 s each on 8 vCPUs (AMD EPYC).", "CCSD(T) in a triple-zeta basis, and MP2 in a quadruple-zeta one, in the DFT code (9 atoms): 23 s on 8 vCPUs (AMD EPYC).", "PBE0-D3(BJ) relaxations and vibrations, in the DFT code, 2 runs (23 to 27 atoms): 104 to 187 s each on 8 vCPUs (AMD EPYC).", "single points in four functionals, with PBE0's charges and bond orders, in the DFT code, 2 runs (23 to 27 atoms): 96 to 127 s each on 8 vCPUs (AMD EPYC).", "search for a saddle point, with the learned potential OrbMol-v2, 6 runs (36 atoms): 519 to 1,380 s each on 16 vCPUs (AMD EPYC).", "CCSD(T) in a triple-zeta basis, and MP2 in a quadruple-zeta one, in the DFT code (13 atoms): 31 s on 16 vCPUs (AMD EPYC).", "CCSD(T) in a triple-zeta basis, and MP2 in a quadruple-zeta one, in the DFT code (23 atoms): 408 s on 32 vCPUs (AMD EPYC).", "single points in four functionals in plane waves, in the DFT code, in which at least one calculation stopped for want of memory (23 atoms): 76 s on 8 vCPUs (AMD EPYC).", "PBE0-D3(BJ) saddle search and vibrations, in the DFT code, 3 runs (36 atoms): 203 to 225 s each on 16 vCPUs (AMD EPYC)."]}